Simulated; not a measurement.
{"formula": "MgHfNiCu", "space_group": "F-43m", "property": "relaxed structure and formation energy", "method": {"name": "r²SCAN", "program": "dft", "known_error": "On alloys and other crystals with few anions or none in our tests, it missed measured formation enthalpies by 0.05 eV per atom and volumes by 1.5% on average. Its competing phases and elements may have used any of our builds. Put on one zero, their energies agreed within 0.13 meV per atom in nine of ten, but about one magnetic run in fifty ended in another state."}, "notes": ["A learned potential took the relaxation's first steps, and DFT finished it. No distortion of lower symmetry was looked for, except any that an order of spins or orbitals brings, so the crystal may be unstable against one.", "The values with spin–orbit coupling rest on a further run, with no atom moved. All the others leave it out.", "The hull is built from a list of measured and predicted phases of these elements, in the same method. Most of those were relaxed by a learned potential and then loosely by DFT, which in a few left the potential's cell as it was.", "In our tests the cohesive energies of 22 transition metals missed by 0.4 eV per atom on average, and a compound carries its elements' errors in proportion.", "The states at the Fermi level are averaged over about 0.1 eV.", "Our list of phases has no other structure of this formula, so none was compared."], "structure": {"cell": {"a": 6.236}, "sites": [["Mg", "4a", 0, 0, 0], ["Hf", "4b", 0.5, 0.5, 0.5], ["Ni", "4c", 0.25, 0.25, 0.25], ["Cu", "4d", 0.75, 0.75, 0.75]], "relaxed_in": "r²SCAN", "before_relaxation": {"source": "a calculated one from the Alexandria database", "space_group": "F-43m", "cell": {"a": 6.285}, "sites": [["Mg", "4a", 0, 0, 0], ["Hf", "4b", 0.5, 0.5, 0.5], ["Ni", "4c", 0.25, 0.25, 0.25], ["Cu", "4d", 0.75, 0.75, 0.75]]}}, "values": {"formation_energy_eV_per_atom": -0.218, "energy_above_hull_meV_per_atom": 87, "cohesive_energy_eV_per_atom": 4.37, "band_gap_eV": 0.0, "states_at_fermi_level_per_eV_per_atom": 0.63, "unenhanced_sommerfeld_coefficient_mJ_per_K2_per_mol_of_atoms": 1.48, "density_g_per_cm3": 8.9, "volume_Å3_per_atom": 15.16, "magnetic_order": "none", "formation_energy_with_spin_orbit_eV_per_atom": -0.222, "band_gap_with_spin_orbit_eV": 0.0, "states_at_fermi_level_with_spin_orbit_per_eV_per_atom": 0.62, "dimensions_of_bonding": 3, "is_polar": false, "nearest_neighbours_Å": {"Hf–Ni": 2.7, "Mg–Cu": 2.7, "Mg–Ni": 2.7}, "neighbours": {"Mg": "4 Ni at 2.70 Å, 4 Cu at 2.70 Å and 6 Hf at 3.12 Å", "Hf": "4 Ni at 2.70 Å, 4 Cu at 2.70 Å and 6 Mg at 3.12 Å", "Ni": "4 Hf at 2.70 Å, 4 Mg at 2.70 Å and 6 Cu at 3.12 Å", "Cu": "4 Mg at 2.70 Å, 4 Hf at 2.70 Å and 6 Ni at 3.12 Å"}, "lowest_mixture_of_other_formulas": [{"formula": "HfNi", "space_group": "Cmcm", "share_of_atoms": 0.5, "formation_energy_eV_per_atom": -0.5, "structure_is_from": "the Materials Project"}, {"formula": "MgCu2", "space_group": "Fd-3m", "share_of_atoms": 0.25, "formation_energy_eV_per_atom": -0.126, "structure_is_from": "the Materials Project"}, {"formula": "Mg2Cu", "space_group": "Fddd", "share_of_atoms": 0.25, "formation_energy_eV_per_atom": -0.095, "structure_is_from": "the Materials Project"}], "energy_above_that_mixture_meV_per_atom": 87}, "notes_on_the_results": {"notes": ["The formation energy is relative to hcp Mg, hcp Hf, ferromagnetic fcc Ni and fcc Cu.", "No lower state came from starting with parallel or opposed spins."]}, "run_times": {"relaxation_and_ground_state": ["The learned potential PET-OMat, first guess at the structure, which DFT may not use (4 atoms): 11 s on 4 vCPUs (Intel Xeon).", "r²SCAN single point, 7 runs: from 5 s (4 atoms, 5×5×5 k-mesh, spin-polarised) to 39 s (8 atoms, 256 k-points, spin-polarised, light settings) on 4 vCPUs, summing to 1.7 min.", "r²SCAN relaxation, 2 runs (4 atoms): 11 s (9×9×9 k-mesh, 3 steps) and 30 s (15×15×15 k-mesh, 4 steps) on 4 vCPUs (Intel Xeon).", "r²SCAN single point with band energies (4 atoms, 9×9×9 k-mesh, bands at 132 k-points): 13 s on 4 vCPUs (Intel Xeon).", "r²SCAN single point with density of states (4 atoms, 13×13×13 k-mesh): 9 s on 4 vCPUs (AMD EPYC).", "r²SCAN+SOC single point with density of states (4 atoms, 13×13×13 k-mesh): 11 s on 16 vCPUs (Intel Xeon).", "Together these used 15 vCPU-minutes."]}}